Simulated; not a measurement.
{"formula": "LiBa2As2", "space_group": "C2/m", "property": "effective masses", "method": {"name": "r²SCAN+rVV10 without spin–orbit coupling or phonons, as the bare bands' conductivity masses, averaged over each edge's carriers at 300 K", "program": "The DFT code and BoltzTraP2 26.3.1", "known_error": "In our tests against HSE06 with spin–orbit coupling, r²SCAN's mean masses were 8% off for the electrons of 12 semiconductors and 13% off for the holes of nine, which were mostly too light."}, "notes": ["A carrier's mass is the harmonic mean over directions.", "The distance to the next band is the least at one k-point, among the states within 0.1 eV of the edge.", "Coordinates of k are in the reciprocal axes of the conventional cell."], "caution": "The crystal's structure or ground state is in some doubt; see the notes after the results.", "values": {"electron_mass_mₑ": 0.56, "electron_masses_by_direction_mₑ": {"at 7° from [10−1]": 0.38, "along b": 0.58, "at 5° from [101]": 0.97}, "electron_density_of_states_mass_mₑ": 1.0, "effective_density_of_conduction_states_at_300_K_per_cm3": 2.6e+19, "conduction_bottom_at": "zone-boundary point k = (0.5, 0.5, 0)", "distance_to_the_next_conduction_band_eV": 0.34, "hole_mass_mₑ": 0.71, "hole_masses_by_direction_mₑ": {"along b": 0.33, "at 5° from the normal to the bc plane": 1.1, "at 5° from c": 3.2}, "hole_density_of_states_mass_mₑ": 1.0, "effective_density_of_valence_states_at_300_K_per_cm3": 2.6e+19, "valence_top_at": "zone-boundary point k = (1, 0, 0)", "distance_to_the_next_valence_band_eV": 0.13}, "structure": {"cell": {"a": 11.872, "b": 4.523, "c": 11.506, "beta": 110.13}, "sites": [["Li", "4i", 0.0863, 0, 0.3293], ["Ba", "4i", 0.1918, 0, 0.6485], ["Ba", "4i", 0.4113, 0, 0.0877], ["As", "4i", 0.1553, 0, 0.1457], ["As", "4i", 0.4558, 0, 0.5843]], "relaxed_in": "r²SCAN+rVV10", "starting_structure": "a calculated one from the Alexandria database"}, "ground_state": {"method": "r²SCAN+rVV10", "program": "dft", "energy_above_hull_meV_per_atom": 51, "magnetic_order": "none"}, "notes_on_the_results": {"notes": ["The remaining notes are on the crystal's structure and ground state.", "At its size, the gap in r²SCAN+rVV10 is typically 20 to 40% too narrow, by our tests, and can be under half the real one."]}, "run_times": {"this_property": ["r²SCAN+rVV10 single point with band energies, 6 runs (10 atoms, 98 k-points): from 10 s (bands at 53 k-points) to 21 s (bands at 320 k-points) on 16 vCPUs (Intel Xeon), summing to 1.7 min.", "BoltzTraP2, band interpolation and Boltzmann transport (10 atoms, 5 bands, 739 irreducible k-points): 33 s on 4 vCPUs (Intel Xeon).", "Together these used 29 vCPU-minutes."]}}